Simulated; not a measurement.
{"material": "amorphous B₀.₇Hf₀.₃O₁.₆₅ on 4H-SiC", "family": "amorphous insulators on GaN and silicon carbide", "design": {"channel": "4H-SiC", "host": "B", "guest": "Hf", "share": 0.3, "nitrogen": 0}, "what": "band alignment of amorphous B₀.₇Hf₀.₃O₁.₆₅ on 4H-SiC(0001)", "method": "The line-up is the mean of 10 stacks in r²SCAN, and the insulator's edges are the median of 6 vibrating cells in dielectric-dependent PBE0. All were quenched with the learned potential PET-MAD. The channel's edges are HSE06's, with spin–orbit coupling. The code is our DFT code, but for the channel's lattice and spin–orbit shift and the permittivity, which are VASP's. The interfaces are abrupt, with no interlayer. A stack has a gap if r²SCAN gives it over 0.3 eV at its one k-point. The others are averaged in, and the barriers are unsound if they are the majority. The optical permittivity is from r²SCAN in VASP.", "check_against_measurements": {"summary": "Barriers for holes were compared with 18 photoemission values from three groups, mostly of simple oxides on GaN. A change of insulator within one group's values was 0.63 eV off, against 1.03 eV for predicting no change, but among the metal oxides alone it was hardly better than predicting no change. Barriers for electrons failed the same check (1.6 eV off, no better than no change), and oxynitrides, the interface's own dipole and the other properties are unchecked.", "properties": {"barrier for holes": {"bar": "missed, with an error in a change of 0.63 eV, where 0.5 was allowed and predicting no change gives 1.03", "least_change_taken_as_resolved": "0.65 eV"}}, "failed": {"barrier for electrons": "an error in a change of 1.63 eV, against a bar of 0.50 and 1.60 for predicting no change"}}, "known_limit": "Against 12 measured cases on GaN and SiC, ten of this method's conduction edges were within about 0.8 eV, as often high as low. MgO's was about 3 eV too low, and that of an oxide of Al and Ti 1.5 eV too high. So a change in the barrier for electrons between insulators was no better than predicting none.", "caveats": ["By our own rule, a cell is partly crystallised if its cations' strongest Bragg peak is over half a perfect crystal's. Glassy ones have 0.15 to 0.4 of it, and some lie between.", "The hybrid's gaps of these glasses can miss those of real films by about 2 eV either way. Silica's is 9.9 eV against a measured 8.9 (Afanas'ev and Stesmans, 2000), and MgO's barriers on GaN are 2.3 eV for holes and 0.1 for electrons, against a measured 1.2 and 2.8 (Supardan and colleagues, 2019)."], "percent_of_stacks_with_a_gap": 90.0, "channel_gap_ev": 3.137, "values": {"electron_barrier_ev": 2.555, "hole_barrier_ev": 2.699, "insulator_gap_ev": 8.391, "density_g_cm3": 4.032, "optical_permittivity": 2.615}, "standard_errors_of_sampling": {"electron_barrier_ev": 0.168, "hole_barrier_ev": 0.139, "insulator_gap_ev": 0.065, "density_g_cm3": 0.075, "optical_permittivity": 0.041}, "partly_crystallised_but_counted_with_the_rest": {"stacks": "0 of 10", "cells_of_the_glass": "0 of 6"}, "definitions": "The barrier for holes is the channel's valence edge less the insulator's, and that for electrons is the insulator's conduction edge less the channel's. By our own rule, the glass's valence edge passes over one filled level for every 20 anions, which in oxides usually puts it 0.2 to 0.7 eV under the highest, and with nitrogen can put it further. Its conduction edge passes over up to as many empty levels that are spread over fewer than ten atoms.", "run_times": ["r²SCAN and HSE06 on the channel's crystal in our DFT code (8 atoms): 8 s on 16 vCPUs (Intel Xeon).", "melt, quench and vibrations of the glass with PET-MAD, 6 runs (114 atoms): 2,106 to 2,471 s each on 4 vCPUs (AMD EPYC).", "r²SCAN relaxation of the glass in our DFT code, 6 runs (114 atoms): 298 to 547 s each on 16 vCPUs (AMD EPYC).", "levels of the glass in our DFT code, once with HSE06 and twice with dielectric-dependent PBE0, 6 runs (114 atoms): 301 to 802 s each on 16 vCPUs (AMD EPYC, Intel Xeon).", "melt and quench of the insulator on the channel with PET-MAD, 10 runs (286 atoms): 1,224 to 2,469 s each on 16 vCPUs (AMD EPYC).", "r²SCAN relaxation of the stack in our DFT code, 10 runs (382 atoms): 281 to 512 s each on 16 vCPUs (Intel Xeon)."]}